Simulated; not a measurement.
{"material": "ZrNBr on HfS₃", "family": "stacked monolayers of unlike semiconductors", "design": {"first": "HfS3", "second": "ZrNBr"}, "what": "The band offsets of one monolayer on another. The barrier for an electron is the second sheet's conduction edge less the first's, and for a hole the first's valence edge less the second's. Where a sheet's two faces are of different elements, the one named last faces the other sheet. A polar sheet's free structure may be given either way up. No sheet's stability was tested. Structures are Cartesian, in Å.", "method": "Each free sheet is relaxed in r²SCAN+rVV10 within its structure type, after a rough relaxation in PBEsol. Its band edges against the vacuum are HSE06's, with r²SCAN's shift by spin–orbit coupling. A slightly strained common cell, relaxed in r²SCAN+rVV10, adds the dipole that joining makes. It stands for a twisted or incommensurate stack, on which the spacing and binding depend. The sheets' mixing of states and screening of each other are left out, as are excitons, and an alloy is one ordered cell. All is in VASP, without spin polarisation.", "check_against_measurements": {"summary": "No barrier for electrons was scored against a measurement in this family. Five between dichalcogenides of Mo, W or Pt were missed by 0.07 eV on average (Baranowski 2017, Li 2021, Catanzaro 2023, Zhao 2024, Zhang 2025). The one that was found for another sheet, from MoS₂ into BN, is converted from two measurements for holes that disagree (Xing 2020, Huberich 2026), and the calculation is 1.3 eV under their mean. The barrier for holes failed its check, mostly through doubtful measurements that it missed by up to 2.8 eV, as from WSe₂ into SnS₂ (Zribi 2019). It was 0.4 to 0.5 eV too small into BN from three dichalcogenides (Ulstrup 2019, Sushko 2020, Magorrian 2022), and 0.4 too large from MoSe₂ into PbI₂ (Xiao 2020). From WS₂ into GaS it is 0.97 eV, against 0.58 for stoichiometric GaS and 0.92 for a sulphur-poor film (Lu 2021). The least change below is a guess from those misses. No binding energy was checked.", "properties": {"barrier for electrons": {"bar": "unchecked", "least_change_taken_as_resolved": "0.6 eV"}}, "failed": {"barrier for holes": "an error in a change of 1.12 eV, against a bar of 0.35 and 1.07 for predicting no change, mostly through three doubtful measurements among nine"}}, "caution": "Some of these results are doubtful; see the notes after them.", "first": {"name": "HfS3", "formula": "HfS3", "structure_type": "chains of trigonal prisms, like ZrSe₃", "edges_against_the_facing_vacuum_eV": {"r2SCAN": {"valence": -6.212, "conduction": -4.74}, "HSE06": {"valence": -6.55, "conduction": -4.603}, "HSE06_with_spin_orbit_shift": {"valence": -6.542, "conduction": -4.604}}, "edges_in_this_cell's_zone": ["0.25 Å⁻¹ from Γ", "Γ"], "gap_eV": 1.937, "least_direct_gap_eV": 1.941, "vacuum_rise_from_far_to_facing_side_eV": 0.0, "before_relaxing": {"symbols": ["Hf", "Hf", "S", "S", "S", "S", "S", "S"], "cell": [[3.627681, 0.0, 0.0], [0.0, 5.182528, 0.0], [0.0, 0.0, 19.890601]], "positions": [[2.720761, 0.718521, 11.319666], [0.90692, 3.279243, 8.570935], [0.90692, 4.841576, 12.849191], [0.90692, 0.702165, 9.474437], [2.720761, 3.295599, 10.416165], [0.90692, 1.742153, 12.890601], [2.720761, 2.255611, 7.0], [2.720761, 4.338716, 7.041411]]}, "relaxed": {"symbols": ["Hf", "Hf", "S", "S", "S", "S", "S", "S"], "cell": [[3.589597, 0.0, 0.0], [0.0, 5.108571, 0.0], [0.0, 0.0, 19.871308]], "positions": [[2.692198, 0.693097, 11.312253], [0.897399, 3.247617, 8.559054], [0.897399, 4.76112, 12.862485], [0.897399, 0.693672, 9.459936], [2.692198, 3.247043, 10.411372], [0.897399, 1.72512, 12.871308], [2.692198, 2.215595, 7.0], [2.692198, 4.288166, 7.008822]]}}, "second": {"name": "ZrNBr", "formula": "ZrNBr", "structure_type": "like β-ZrNCl", "edges_against_the_facing_vacuum_eV": {"r2SCAN": {"valence": -6.582, "conduction": -4.626}, "HSE06": {"valence": -6.989, "conduction": -4.391}, "HSE06_with_spin_orbit_shift": {"valence": -6.968, "conduction": -4.389}}, "edges_in_this_cell's_zone": ["0.15 Å⁻¹ from Γ", "K"], "gap_eV": 2.579, "least_direct_gap_eV": 3.064, "vacuum_rise_from_far_to_facing_side_eV": -0.0, "before_relaxing": {"symbols": ["Br", "Zr", "N", "N", "Zr", "Br"], "cell": [[3.62, 0.0, 0.0], [-1.81, 3.135012, 0.0], [0.0, 0.0, 20.678366]], "positions": [[1.81, 1.045004, 7.0], [0.0, 0.0, 9.039183], [-0.0, 2.090008, 9.489183], [0.0, 0.0, 11.189183], [-0.0, 2.090008, 11.639183], [1.81, 1.045004, 13.678366]]}, "relaxed": {"symbols": ["Br", "Zr", "N", "N", "Zr", "Br"], "cell": [[3.643729, 0.0, 0.0], [-1.821864, 3.155562, 0.0], [0.0, 0.0, 20.557215]], "positions": [[1.821864, 1.051854, 7.0], [0.0, -0.0, 8.977796], [0.0, 2.103708, 9.415787], [0.0, -0.0, 11.141428], [0.0, 2.103708, 11.579419], [1.821864, 1.051854, 13.557215]]}}, "alignment": "type I, with both carriers lowest in HfS₃", "barriers_from_first_into_second_eV": {"electron": 0.234, "hole": 0.408}, "stack": {"principal_strains": [[0.0173, 0.0052], [-0.0051, -0.0164]], "spacing_A": 3.43, "rigid_binding_meV_per_A2": 15.2, "rise_of_second_sheet_by_the_dipole_eV": 0.018, "before_relaxing": {"symbols": ["Hf", "Hf", "S", "S", "S", "S", "S", "S", "Hf", "Hf", "S", "S", "S", "S", "S", "S", "Hf", "Hf", "S", "S", "S", "S", "S", "S", "Hf", "Hf", "S", "S", "S", "S", "S", "S", "Hf", "Hf", "S", "S", "S", "S", "S", "S", "Hf", "Hf", "S", "S", "S", "S", "S", "S", "Br", "Zr", "N", "N", "Zr", "Br", "Br", "Zr", "N", "N", "Zr", "Br", "Br", "Zr", "N", "N", "Zr", "Br", "Br", "Zr", "N", "N", "Zr", "Br", "Br", "Zr", "N", "N", "Zr", "Br", "Br", "Zr", "N", "N", "Zr", "Br", "Br", "Zr", "N", "N", "Zr", "Br", "Br", "Zr", "N", "N", "Zr", "Br", "Br", "Zr", "N", "N", "Zr", "Br", "Br", "Zr", "N", "N", "Zr", "Br"], "cell": [[6.277459, 0.0, 0.0], [-0.052104, 17.922987, 0.0], [0.0, 0.0, 29.803523]], "positions": [[3.147668, 12.290171, 11.312253], [0.009131, 12.290034, 8.559054], [1.251575, 11.405034, 12.862485], [4.190042, 13.783417, 9.459936], [5.244218, 10.796787, 10.411372], [5.036763, 13.180292, 12.871308], [4.397496, 11.399911, 7.0], [6.098882, 10.188005, 7.008822], [1.063866, 9.303006, 11.312253], [4.202788, 9.302869, 8.559054], [5.445232, 8.41787, 12.862485], [2.106239, 10.796252, 9.459936], [3.160415, 7.809622, 10.411372], [2.952961, 10.193128, 12.871308], [2.313694, 8.412747, 7.0], [4.01508, 7.20084, 7.008822], [5.257523, 6.315841, 11.312253], [2.118986, 6.315705, 8.559054], [3.36143, 5.430705, 12.862485], [0.022437, 7.809088, 9.459936], [1.076613, 4.822458, 10.411372], [0.869159, 7.205963, 12.871308], [0.229891, 5.425582, 7.0], [1.931277, 4.213676, 7.008822], [3.17372, 3.328677, 11.312253], [0.035184, 3.32854, 8.559054], [1.277627, 2.443541, 12.862485], [4.216094, 4.821923, 9.459936], [5.27027, 1.835293, 10.411372], [5.062816, 4.218799, 12.871308], [4.423548, 2.438418, 7.0], [6.124934, 1.226511, 7.008822], [1.089918, 0.341512, 11.312253], [4.22884, 0.341376, 8.559054], [5.41918, 17.379364, 12.862485], [2.132291, 1.834759, 9.459936], [3.134363, 16.771116, 10.411372], [2.979013, 1.231634, 12.871308], [2.287642, 17.374241, 7.0], [3.989028, 16.162334, 7.008822], [5.23147, 15.277335, 11.312253], [2.092934, 15.277198, 8.559054], [3.335377, 14.392199, 12.862485], [-0.003615, 16.770582, 9.459936], [1.050561, 13.783951, 10.411372], [0.843107, 16.167457, 12.871308], [0.203839, 14.387076, 7.0], [1.905225, 13.175169, 7.008822], [2.360804, 14.50839, 22.803523], [3.401836, 16.300689, 20.825727], [4.45329, 14.50839, 20.387736], [3.401836, 16.300689, 18.662095], [4.45329, 14.50839, 18.224104], [2.360804, 14.50839, 16.246308], [5.504743, 12.716092, 22.803523], [0.268317, 14.50839, 20.825727], [1.319771, 12.716091, 20.387736], [0.268317, 14.50839, 18.662095], [1.319771, 12.716091, 18.224104], [5.504743, 12.716092, 16.246308], [2.371224, 10.923793, 22.803523], [3.412257, 12.716091, 20.825727], [4.46371, 10.923793, 20.387736], [3.412257, 12.716091, 18.662095], [4.46371, 10.923793, 18.224104], [2.371224, 10.923793, 16.246308], [5.515164, 9.131494, 22.803523], [0.278737, 10.923792, 20.825727], [1.330191, 9.131494, 20.387736], [0.278737, 10.923792, 18.662095], [1.330191, 9.131494, 18.224104], [5.515164, 9.131494, 16.246308], [2.381645, 7.339195, 22.803523], [3.422677, 9.131494, 20.825727], [4.474131, 7.339195, 20.387736], [3.422677, 9.131494, 18.662095], [4.474131, 7.339195, 18.224104], [2.381645, 7.339195, 16.246308], [5.525585, 5.546897, 22.803523], [0.289158, 7.339195, 20.825727], [1.340612, 5.546896, 20.387736], [0.289158, 7.339195, 18.662095], [1.340612, 5.546896, 18.224104], [5.525585, 5.546897, 16.246308], [2.392066, 3.754598, 22.803523], [3.433098, 5.546896, 20.825727], [4.484552, 3.754598, 20.387736], [3.433098, 5.546896, 18.662095], [4.484552, 3.754598, 18.224104], [2.392066, 3.754598, 16.246308], [5.536006, 1.962299, 22.803523], [0.299579, 3.754597, 20.825727], [1.351033, 1.962299, 20.387736], [0.299579, 3.754597, 18.662095], [1.351033, 1.962299, 18.224104], [5.536006, 1.962299, 16.246308], [2.402487, 0.17, 22.803523], [3.443519, 1.962299, 20.825727], [4.494973, 0.17, 20.387736], [3.443519, 1.962299, 18.662095], [4.494973, 0.17, 18.224104], [2.402487, 0.17, 16.246308], [5.494323, 16.300689, 22.803523], [0.31, 0.17, 20.825727], [1.30935, 16.300689, 20.387736], [0.31, 0.17, 18.662095], [1.30935, 16.300689, 18.224104], [5.494323, 16.300689, 16.246308]]}, "relaxed": {"symbols": ["Hf", "Hf", "S", "S", "S", "S", "S", "S", "Hf", "Hf", "S", "S", "S", "S", "S", "S", "Hf", "Hf", "S", "S", "S", "S", "S", "S", "Hf", "Hf", "S", "S", "S", "S", "S", "S", "Hf", "Hf", "S", "S", "S", "S", "S", "S", "Hf", "Hf", "S", "S", "S", "S", "S", "S", "Br", "Zr", "N", "N", "Zr", "Br", "Br", "Zr", "N", "N", "Zr", "Br", "Br", "Zr", "N", "N", "Zr", "Br", "Br", "Zr", "N", "N", "Zr", "Br", "Br", "Zr", "N", "N", "Zr", "Br", "Br", "Zr", "N", "N", "Zr", "Br", "Br", "Zr", "N", "N", "Zr", "Br", "Br", "Zr", "N", "N", "Zr", "Br", "Br", "Zr", "N", "N", "Zr", "Br", "Br", "Zr", "N", "N", "Zr", "Br"], "cell": [[6.277459, 0.0, 0.0], [-0.052104, 17.922987, 0.0], [0.0, 0.0, 29.870758]], "positions": [[3.14478, 12.290639, 11.28227], [0.009257, 12.289777, 8.543428], [1.258741, 11.395672, 12.829652], [4.187763, 13.783004, 9.445175], [5.241988, 10.795886, 10.380651], [5.033352, 13.185129, 12.810416], [4.400904, 11.392341, 7.000206], [6.093934, 10.197068, 7.003987], [1.062549, 9.301441, 11.284368], [4.202934, 9.302273, 8.543774], [5.444815, 8.40553, 12.807399], [2.10357, 10.795429, 9.445931], [3.157354, 7.808049, 10.380962], [2.949018, 10.19576, 12.824347], [2.317184, 8.405209, 7.0], [4.01025, 7.209974, 7.004114], [5.256352, 6.31246, 11.284881], [2.118911, 6.315282, 8.543592], [3.37049, 5.423929, 12.834356], [0.021209, 7.80749, 9.446032], [1.074376, 4.821637, 10.382009], [0.859367, 7.209875, 12.835986], [0.233268, 5.417979, 7.00013], [1.926346, 4.222734, 7.003955], [3.170552, 3.330772, 11.286893], [0.035456, 3.328054, 8.54406], [1.283571, 2.432517, 12.832404], [4.213328, 4.820944, 9.446948], [5.268185, 1.834489, 10.381063], [5.055413, 4.218334, 12.830491], [4.42696, 2.430873, 7.000195], [6.120049, 1.235696, 7.003918], [1.090882, 0.342684, 11.287053], [4.229118, 0.341169, 8.543958], [5.426398, 17.376008, 12.821415], [2.129794, 1.834266, 9.447326], [3.132101, 16.770857, 10.381358], [2.980605, 1.24371, 12.825473], [2.291109, 17.366782, 7.000097], [3.984184, 16.171543, 7.004], [5.232049, 15.280244, 11.282426], [2.093404, 15.2769, 8.543432], [3.345806, 14.387085, 12.81876], [-0.004184, 16.770614, 9.446289], [1.048626, 13.783638, 10.380928], [0.836606, 16.173651, 12.839465], [0.207232, 14.37955, 7.000172], [1.900319, 13.184334, 7.003884], [2.362559, 14.508956, 22.870183], [3.402329, 16.301053, 20.88035], [4.459744, 14.510579, 20.431332], [3.395703, 16.300198, 18.695255], [4.453439, 14.507737, 18.248], [2.352633, 14.506916, 16.262038], [5.506512, 12.716262, 22.870758], [0.267826, 14.509494, 20.880833], [1.32631, 12.718746, 20.432539], [0.260988, 14.508238, 18.698579], [1.319715, 12.717363, 18.251419], [5.506391, 12.711781, 16.267658], [2.373162, 10.923914, 22.869901], [3.412956, 12.716125, 20.880749], [4.471768, 10.925709, 20.431693], [3.406271, 12.714733, 18.698314], [4.465104, 10.924619, 18.248869], [2.372389, 10.928682, 16.270162], [5.517226, 9.132126, 22.870608], [0.279792, 10.923501, 20.881012], [1.337331, 9.13209, 20.43132], [0.273664, 10.921655, 18.698709], [1.331079, 9.131879, 18.248692], [5.516992, 9.138691, 16.263015], [2.38413, 7.339651, 22.869783], [3.423796, 9.13199, 20.880218], [4.481669, 7.340785, 20.430314], [3.417391, 9.129235, 18.697014], [4.474866, 7.340159, 18.245059], [2.386588, 7.343702, 16.251214], [5.527384, 5.546963, 22.869823], [0.289705, 7.338769, 20.880154], [1.347997, 5.548235, 20.429198], [0.283576, 7.336367, 18.694438], [1.342245, 5.548116, 18.243232], [5.526001, 5.553056, 16.248355], [2.39394, 3.754716, 22.870354], [3.433126, 5.547372, 20.879447], [4.491523, 3.756413, 20.429234], [3.426945, 5.544605, 18.693413], [4.484841, 3.754471, 18.243725], [2.393048, 3.754029, 16.245286], [5.537951, 1.96283, 22.869697], [0.300337, 3.754707, 20.878951], [1.358709, 1.964837, 20.428723], [0.293514, 3.753276, 18.691724], [1.350388, 1.962117, 18.241538], [5.532838, 1.960488, 16.243576], [2.404558, 0.171296, 22.870514], [3.444052, 1.962273, 20.879618], [4.501919, 0.172286, 20.430075], [3.436563, 1.960939, 18.692409], [4.494963, 0.170366, 18.245391], [2.396218, 0.164239, 16.252284], [5.496698, 16.301945, 22.869756], [0.311013, 0.171229, 20.879476], [1.316939, 16.30384, 20.430915], [0.303059, 0.169308, 18.694016], [1.310307, 16.300232, 18.246727], [5.48945, 16.293505, 16.258439]]}}, "notes_on_the_results": {"warnings": ["One barrier is too near zero for this method to settle the type of alignment."]}, "run_times": ["r²SCAN+rVV10 relaxation of a free sheet in VASP, on 9×6 k-points (8 atoms): 1,474 s on 16 vCPUs (AMD EPYC).", "r²SCAN and HSE06 bands of a free sheet in VASP, on 14×10 k-points (8 atoms): 429 s on 60 vCPUs (Intel Xeon).", "r²SCAN bands of a free sheet with spin–orbit coupling in VASP, on 14×10 k-points (8 atoms): 334 s on 60 vCPUs (AMD EPYC).", "r²SCAN+rVV10 relaxation of a free sheet in VASP, on 9×9 k-points (6 atoms): 498 s on 16 vCPUs (Intel Xeon).", "r²SCAN and HSE06 bands of a free sheet in VASP, on 18×18 k-points (6 atoms): 741 s on 16 vCPUs (Intel Xeon).", "r²SCAN bands of a free sheet with spin–orbit coupling in VASP, on 36×36 k-points (6 atoms): 809 s on 16 vCPUs (AMD EPYC).", "r²SCAN+rVV10 search for the stack's spacing in VASP, on 4×2 k-points (108 atoms): 2,259 s on 60 vCPUs (Intel Xeon).", "r²SCAN+rVV10 relaxation of the stack in VASP, on 4×2 k-points (108 atoms): 2,848 s on 60 vCPUs (Intel Xeon).", "r²SCAN+rVV10 energy and dipole of the stack in VASP, on 4×2 k-points (108 atoms): 2,897 s on 60 vCPUs (Intel Xeon).", "r²SCAN+rVV10 energy and dipole of the stack's lower sheet in VASP, on 4×2 k-points (48 atoms): 1,879 s on 60 vCPUs (Intel Xeon).", "r²SCAN+rVV10 energy and dipole of the stack's upper sheet in VASP, on 4×2 k-points (60 atoms): 563 s on 60 vCPUs (Intel Xeon)."]}